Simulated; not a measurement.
{"formula": "KSeO2F", "space_group": "P2_1/m", "property": "Seebeck coefficient against doping and temperature", "of": {"carriers": "holes"}, "method": {"name": "Boltzmann equation at a constant relaxation time, on r²SCAN's bands with spin–orbit coupling", "program": "The DFT code and BoltzTraP2 26.3.1", "known_error": "In our only tests with gaps over 1 eV in r²SCAN, on three oxides and TiCoSb, whose gaps reach 2.2 eV, it fell short of all 14 measured coefficients, typically by a third."}, "notes": ["BoltzTraP2 interpolated the bands from 456 k-points that symmetry leaves distinct, and misses further points near the edges by about 1 meV.", "Each mass is that of one parabolic band with as many holes and the same conductivity or Seebeck coefficient.", "The values without an axis are for grains of all orientations side by side. In so low a symmetry the axes are the conductivity's principal ones, which are found anew at each doping and temperature.", "While one sign of carrier conducts, the coefficient depends on how the relaxation time changes with energy, and not on its length. The second set of values has scattering in proportion to the density of states, which in doped crystals missed measurements by more, nearly always falling short, and sometimes had the wrong sign.", "Doping only moves the Fermi level in the static crystal's bands, which is crude at 10²¹ per cm³. Phonon drag and polarons are left out, and whether the crystal can be so doped or so heated isn't calculated.", "The remaining notes are on the crystal's structure and ground state.", "The gap in r²SCAN is typically 20 to 30% too narrow, by our tests."], "caution": "Some of these results are doubtful; see the notes after them.", "values": {"net_doping_per_cm3": [1e+18, 1e+19, 1e+20, 1e+21], "seebeck_coefficient_microvolt_per_K": {"300 K": [702, 504, 307, 127], "600 K": [779, 581, 383, 190], "900 K": [815, 617, 419, 222]}, "seebeck_coefficient_with_scattering_by_density_of_states_microvolt_per_K": {"300 K": [657, 459, 263, 89], "600 K": [740, 542, 344, 156], "900 K": [785, 587, 389, 195]}, "seebeck_coefficient_by_axis_microvolt_per_K": {"best conducting": {"300 K": [701, 503, 306, 126], "600 K": [774, 576, 378, 184], "900 K": [806, 607, 409, 210]}, "second": {"300 K": [688, 490, 293, 109], "600 K": [763, 564, 367, 175], "900 K": [852, 653, 455, 258]}, "third": {"300 K": [731, 533, 336, 154], "600 K": [814, 616, 418, 223], "900 K": [804, 605, 407, 212]}}, "conductivity_over_relaxation_time_1e18_per_ohm_m_s": {"300 K": [0.0079, 0.078, 0.78, 7.2], "600 K": [0.0066, 0.066, 0.66, 6.2], "900 K": [0.0056, 0.056, 0.56, 5.3]}, "conductivity_over_relaxation_time_by_axis_1e18_per_ohm_m_s": {"best conducting": {"300 K": [0.014, 0.14, 1.4, 13], "600 K": [0.012, 0.12, 1.1, 11], "900 K": [0.0095, 0.095, 0.95, 8.9]}, "second": {"300 K": [0.0061, 0.061, 0.6, 5.1], "600 K": [0.0045, 0.045, 0.45, 4.0], "900 K": [0.0038, 0.038, 0.38, 3.8]}, "third": {"300 K": [0.0034, 0.034, 0.35, 3.7], "600 K": [0.0037, 0.037, 0.37, 3.8], "900 K": [0.0036, 0.036, 0.36, 3.3]}}, "fermi_level_below_the_valence_band_top_eV": {"300 K": [-0.15, -0.09, -0.03, 0.05], "600 K": [-0.36, -0.24, -0.12, 0.02], "900 K": [-0.58, -0.4, -0.22, -0.03]}, "conductivity_mass_in_electron_masses": {"300 K": [3.6, 3.6, 3.6, 3.9], "600 K": [4.3, 4.3, 4.3, 4.6], "900 K": [5.0, 5.0, 5.0, 5.3]}, "seebeck_mass_in_electron_masses": {"300 K": [5.0, 5.0, 5.0, 4.9], "600 K": [4.6, 4.6, 4.6, 4.4], "900 K": [4.0, 4.0, 4.0, 3.9]}, "highest_power_factor_over_relaxation_time_1e10_W_per_m_K2_s": {"300 K": 12, "600 K": 22, "900 K": 26}, "doping_at_that_power_factor_per_cm3": {"300 K": 7e+20, "600 K": 1e+21, "900 K": 1e+21}, "seebeck_coefficient_at_that_power_factor_microvolt_per_K": {"300 K": 154, "600 K": 190, "900 K": 222}, "gap_of_these_bands_eV": 3.85}, "structure": {"cell": {"a": 4.532, "b": 5.991, "c": 7.171, "beta": 109.75}, "sites": [["K", "2e", 0.1537, 0.25, 0.3237], ["Se", "2e", 0.4394, 0.25, 0.8477], ["O", "4f", 0.3622, 0.03, 0.7028], ["F", "2e", 0.0664, 0.25, 0.9117]], "relaxed_in": "r²SCAN", "starting_structure": "a calculated one from the Materials Project"}, "ground_state": {"method": "r²SCAN", "program": "dft", "energy_above_hull_meV_per_atom": 0, "magnetic_order": "none"}, "notes_on_the_results": {"notes": ["The bands have a gap of 3.85 eV, against a gap of 3.85 eV without spin–orbit coupling.", "Within 0.3 eV of their top, the valence bands have maxima at the zone-boundary point k = (0.5, 0, 0) (one valley). Here k is in the reciprocal axes of the conventional cell. Valleys with a barrier of under 15 meV between them count as one.", "The highest power factor is sought among the dopings of 10¹⁷ to 10²¹ per cm³ that give the coefficient the carriers' own sign, and leave the Fermi level within 0.5 eV of the gap. At 600 and 900 K it is still rising at one of those limits."]}, "run_times": {"this_property": ["r²SCAN+SOC single point with band energies, 3 runs (10 atoms, 60 k-points): from 13 s (bands at 66 k-points) to 31 s (bands at 259 k-points) on 16 vCPUs (AMD EPYC), summing to 60 s.", "BoltzTraP2, band interpolation and Boltzmann transport (10 atoms, 8 bands, 456 irreducible k-points): 6 s on 4 vCPUs (Intel Xeon).", "BoltzTraP2, band interpolation and search for valleys (10 atoms, 8 bands, 456 irreducible k-points): 3 s on 4 vCPUs (Intel Xeon).", "Together these used 17 vCPU-minutes."]}}